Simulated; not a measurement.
{"formula": "NdBC", "space_group": "P2_12_12_1", "property": "relaxed structure and formation energy", "method": {"name": "r²SCAN", "program": "our DFT code", "known_error": "On compounds of trivalent lanthanides with 4f in the core in our tests, it missed measured volumes by 1.5% and five formation enthalpies by 0.1 eV per atom on average. Its competing phases and elements may have used any of our builds. Put on one zero, their energies agreed within 0.13 meV per atom in nine of ten, but about one magnetic run in fifty ended in another state."}, "notes": ["A learned potential took the relaxation's first steps, and DFT finished it. No distortion of lower symmetry was looked for, except any that an order of spins or orbitals brings, so the crystal may be unstable against one.", "The hull is built from a list of measured and predicted phases of these elements, in the same method. Most of those were relaxed by a learned potential and then loosely by DFT, which in a few left the potential's cell as it was.", "The states at the Fermi level are averaged over about 0.1 eV.", "A label such as Nd1 counts that element's sites, in the structure's order.", "The formation energy is relative to double hcp Nd, α-rhombohedral B and graphite.", "Our list of phases has no other structure of this formula, so none was compared.", "Nd is calculated as trivalent, with its 4f electrons held in the core, so their moment and levels are left out. Its PAW file is pslibrary's, regenerated with an added f projector that was set by agreement with VASP.", "Holding 4f in the core leaves false steps in formation energy from one lanthanide to the next. The energy above the hull mostly cancels these steps. A frozen 4f shell overstates the lanthanides' contraction."], "structure": {"cell": {"a": 8.447, "b": 8.495, "c": 12.285}, "sites": [["Nd", "4a", 0.0488, 0.0966, 0.1402], ["Nd", "4a", 0.0629, 0.6987, 0.6341], ["Nd", "4a", 0.158, 0.5937, 0.9044], ["Nd", "4a", 0.1604, 0.9911, 0.4208], ["Nd", "4a", 0.245, 0.2894, 0.6744], ["B", "4a", 0.0181, 0.8897, 0.9592], ["B", "4a", 0.0611, 0.2971, 0.3212], ["B", "4a", 0.0948, 0.9766, 0.74], ["B", "4a", 0.1161, 0.3964, 0.2136], ["B", "4a", 0.1827, 0.3085, 0.9919], ["C", "4a", 0.0239, 0.305, 0.4394], ["C", "4a", 0.0561, 0.8897, 0.8414], ["C", "4a", 0.1449, 0.3952, 0.0934], ["C", "4a", 0.1453, 0.9972, 0.6269], ["C", "4a", 0.2446, 0.2989, 0.8812]], "relaxed_in": "r²SCAN", "before_relaxation": {"source": "a calculated one from the Materials Project", "space_group": "P2_12_12_1", "cell": {"a": 8.446, "b": 8.496, "c": 12.276}, "sites": [["Nd", "4a", 0.0484, 0.0968, 0.1402], ["Nd", "4a", 0.0631, 0.699, 0.6344], ["Nd", "4a", 0.1578, 0.5934, 0.9046], ["Nd", "4a", 0.1606, 0.9911, 0.4207], ["Nd", "4a", 0.2452, 0.2889, 0.674], ["B", "4a", 0.0179, 0.8897, 0.9592], ["B", "4a", 0.0616, 0.2973, 0.3211], ["B", "4a", 0.095, 0.9768, 0.74], ["B", "4a", 0.1162, 0.3964, 0.2134], ["B", "4a", 0.183, 0.3084, 0.9917], ["C", "4a", 0.0245, 0.305, 0.4394], ["C", "4a", 0.0558, 0.8899, 0.8413], ["C", "4a", 0.1449, 0.3955, 0.093], ["C", "4a", 0.1456, 0.9971, 0.6267], ["C", "4a", 0.2444, 0.2987, 0.8808]]}}, "values": {"formation_energy_eV_per_atom": -0.489, "energy_above_hull_meV_per_atom": 0, "band_gap_eV": 0.0, "states_at_fermi_level_per_eV_per_atom": 0.22, "unenhanced_sommerfeld_coefficient_mJ_per_K2_per_mol_of_atoms": 0.53, "density_g_per_cm3": 6.29, "volume_Å3_per_atom": 14.69, "magnetic_order_without_4f_moments": "none", "dimensions_of_bonding": 3, "is_polar": false, "nearest_neighbours_Å": {"B–C": 1.46, "Nd–C": 2.54}, "neighbours": {"Nd1": "4 C (1 at 2.71, 1 at 2.72 and 2 at 2.73 Å), 6 B at 2.75 to 2.85 Å and 8 Nd at 3.56 to 3.86 Å [1 more B at 3.31 Å]", "Nd2": "5 C at 2.63 to 3.02 Å, 6 B at 2.71 to 2.99 Å and 8 Nd at 3.53 to 3.87 Å [1 more C at 3.51 Å]", "Nd3": "6 C at 2.62 to 3.04 Å, 5 B at 2.66 to 3.02 Å and 8 Nd at 3.53 to 3.91 Å [1 more B at 3.48 Å]", "Nd4": "5 C at 2.54 to 2.91 Å, 5 B at 2.94 to 3.05 Å and 8 Nd at 3.55 to 3.93 Å [1 more B at 3.46 Å]", "Nd5": "5 C at 2.54 to 3.01 Å, 4 B at 2.77 to 3.05 Å and 8 Nd at 3.56 to 3.93 Å [1 more C at 3.44 Å]", "B1, B3 and B5": "2 C at 1.46 to 1.49 Å (151 to 157° apart) and 5 Nd at 2.66 to 3.05 Å", "B2": "1 C at 1.49 Å, 1 B at 1.64 Å (C–B–B 146°) and 5 Nd at 2.74 to 2.99 Å", "B4": "1 C at 1.50 Å, 1 B at 1.64 Å (C–B–B 147°) and 6 Nd at 2.76 to 3.02 Å", "C1, C2 and C3": "2 B at 1.48 to 1.50 Å (150 to 153° apart) and 5 Nd at 2.64 to 3.04 Å", "C4 and C5": "1 B at 1.46 Å and 5 Nd at 2.54 to 2.74 Å"}, "lowest_mixture_of_other_formulas": [{"formula": "Nd2BC2", "space_group": "C2/m", "share_of_atoms": 0.667, "formation_energy_eV_per_atom": -0.449, "structure_is_from": "Alexandria"}, {"formula": "NdB4", "space_group": "P4/mbm", "share_of_atoms": 0.167, "formation_energy_eV_per_atom": -0.63, "structure_is_from": "the Materials Project"}, {"formula": "NdB2C2", "space_group": "P4/mbm", "share_of_atoms": 0.167, "formation_energy_eV_per_atom": -0.504, "structure_is_from": "the Materials Project"}], "energy_above_that_mixture_meV_per_atom": -1}, "notes_on_the_results": {"notes": ["Through its 4 to 6 C, each Nd shares a face with 0 to 1 Nd, edges with 4 to 6 Nd, and corners with 8 to 11 Nd (Nd–C–Nd 75 to 175°). That count leaves out B.", "The relaxed crystal is itself among the listed phases, one from the Materials Project, and the Materials Project or the COD lists a sample in its space group.", "No lower state came from starting with parallel or opposed spins."]}, "run_times": {"relaxation_and_ground_state": ["The learned potential PET-OMat, first guess at the structure, which DFT may not use (60 atoms): 15 s on 4 vCPUs (Intel Xeon).", "Our DFT code, r²SCAN single point, 13 runs: from 14 s (60 atoms, 36 k-points, light settings) to 2.3 min (120 atoms, 24 k-points, spin-polarised, light settings) on 16 vCPUs, summing to 12 min.", "Our DFT code, r²SCAN relaxation (60 atoms, 75 k-points, 7 steps): 67 s on 16 vCPUs (Intel Xeon).", "Our DFT code, r²SCAN single point with band energies (60 atoms, 72 k-points, bands at 72 k-points): 1.8 min on 16 vCPUs (AMD EPYC).", "Together these used 3.9 vCPU-hours."]}}